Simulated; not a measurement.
{"formula": "TlCdScTe3", "space_group": "P2_1/m", "property": "relaxed structure and formation energy", "method": {"name": "r²SCAN+rVV10", "program": "our DFT code"}, "notes": ["A learned potential took the relaxation's first steps, and DFT finished it. No distortion of lower symmetry was looked for, except any that an order of spins or orbitals brings, so the crystal may be unstable against one.", "The values with spin–orbit coupling rest on a further run, with no atom moved. All the others leave it out. In our tests on six compounds, our DFT code and VASP differed by 0.01 eV per atom on average in the coupling's effect on the formation energy.", "The hull is built from a list of measured and predicted phases of these elements, in the same method. Most of those were relaxed by a learned potential and then loosely by DFT, which in a few left the potential's cell as it was.", "In our tests the cohesive energies of 22 transition metals missed by 0.4 eV per atom on average, and a compound carries its elements' errors in proportion.", "Without spin–orbit coupling, which lowers free atoms of Tl, Pb, Bi and Po, the cohesive energy is too high.", "A label such as Te1 counts that element's sites, in the structure's order.", "Our list of phases has no other structure of this formula, so none was compared.", "Without spin–orbit coupling, a narrow gap in r²SCAN+rVV10 of a compound of Sb, Te, Hg or Tl can be too wide as well as too narrow.", "With spin–orbit coupling a gap in r²SCAN+rVV10 is usually too narrow, so it needn't be nearer the real one than the gap without."], "values": {"formation_energy_eV_per_atom": -0.841, "energy_above_hull_meV_per_atom": 50, "cohesive_energy_eV_per_atom": 3.41, "band_gap_eV": 1.07, "gap_is_direct": false, "least_direct_gap_eV": 1.25, "density_g_per_cm3": 6.47, "volume_Å3_per_atom": 31.87, "magnetic_order": "none", "formation_energy_with_spin_orbit_eV_per_atom": -0.812, "band_gap_with_spin_orbit_eV": 0.93, "least_direct_gap_with_spin_orbit_eV": 1.16, "dimensions_of_bonding": 3, "is_polar": false, "nearest_neighbours_Å": {"Cd–Te": 2.77, "Sc–Te": 2.88, "Tl–Te": 3.37}, "neighbours": {"Tl": "7 Te at 3.37 to 3.73 Å", "Cd": "4 Te (1 at 2.77, 2 at 2.84 and 1 at 2.95 Å) and 2 Cd at 3.13 Å [CdTe₄ tetrahedron, angles 99 to 115°]", "Sc": "6 Te at 2.88 to 3.15 Å [ScTe₆ octahedron, angles 84 to 97°]", "Te1": "1 Cd at 2.77 Å, 2 Sc at 2.98 Å and 3 Tl (1 at 3.49 and 2 at 3.53 Å)", "Te2": "3 Sc (1 at 2.88 and 2 at 2.94 Å) and 2 Tl at 3.37 Å", "Te3": "3 Cd (2 at 2.84 and 1 at 2.95 Å), 1 Sc at 3.15 Å and 2 Tl at 3.73 Å"}, "shortest_distances_of_other_pairs_Å": {"Cd–Sc": 3.64}, "lowest_mixture_of_other_formulas": [{"formula": "TlScTe2", "space_group": "R-3m", "share_of_atoms": 0.667, "formation_energy_eV_per_atom": -1.079, "structure_is_from": "the Materials Project"}, {"formula": "CdTe", "space_group": "F-43m", "share_of_atoms": 0.333, "formation_energy_eV_per_atom": -0.517, "structure_is_from": "the Materials Project"}], "energy_above_that_mixture_meV_per_atom": 50}, "structure": {"cell": {"a": 8.991, "b": 4.331, "c": 10.243, "beta": 106.51}, "sites": [["Tl", "2e", 0.2105, 0.25, 0.2382], ["Cd", "2e", 0.0802, 0.25, 0.6069], ["Sc", "2e", 0.6707, 0.25, 0.1368], ["Te", "2e", 0.1094, 0.25, 0.8834], ["Te", "2e", 0.5439, 0.25, 0.8448], ["Te", "2e", 0.7481, 0.25, 0.4567]], "relaxed_in": "r²SCAN+rVV10", "before_relaxation": {"source": "a calculated one from the Alexandria database", "space_group": "P2_1/m", "cell": {"a": 9.181, "b": 4.366, "c": 10.46, "beta": 107.61}, "sites": [["Tl", "2e", 0.2111, 0.25, 0.232], ["Cd", "2e", 0.0807, 0.25, 0.6082], ["Sc", "2e", 0.6708, 0.25, 0.1361], ["Te", "2e", 0.1121, 0.25, 0.8831], ["Te", "2e", 0.5406, 0.25, 0.8471], ["Te", "2e", 0.75, 0.25, 0.4533]]}}, "notes_on_the_results": {"notes": ["Through its 7 Te, Tl shares faces with 2 Tl, edges with 2 Tl, 3 Cd and 4 Sc, and corners with 3 Cd and 6 Sc. Through its 4 Te, Cd shares edges with 3 Tl, 2 Cd and 2 Sc, and corners with 3 Tl, 2 Cd (Cd–Te–Cd 99°) and 1 Sc. Through its 6 Te, Sc shares edges with 4 Tl, 2 Cd and 4 Sc, and corners with 6 Tl and 1 Cd.", "The formation energy is relative to hcp Tl, hcp Cd, hcp Sc (ferromagnetic in r²SCAN+rVV10, unlike the real metal; the moments lower that metal by about 40 meV per Sc atom) and trigonal Te.", "No moments survive from a start with parallel spins.", "The band gap is indirect, from the zone-boundary point k = (0.5, 0, 0) to the zone-boundary point k = (0, 0.5, 0). The least direct gap lies at the zone-boundary point k = (0.5, 0, 0). Here k is in the reciprocal axes of the conventional cell."], "on_the_method": {"known_error": "On compounds with a large volume per atom in our tests, it missed measured formation enthalpies by 0.06 eV per atom and volumes by 1.7% on average. Its competing phases and elements may have used any of our builds. Put on one zero, their energies agreed within 0.13 meV per atom in nine of ten, but about one magnetic run in fifty ended in another state."}}, "run_times": {"relaxation_and_ground_state": ["The learned potential PET-MAD, first guess at the structure, which DFT may not use (12 atoms): 12 s on 4 vCPUs (AMD EPYC).", "Our DFT code, r²SCAN+rVV10 single point, 2 runs (12 atoms): 13 s (18 k-points) and 22 s (24 k-points, spin-polarised) on 4 vCPUs (Intel Xeon).", "Our DFT code, r²SCAN+rVV10 relaxation, 2 runs (12 atoms): 15 s (24 k-points, 8 steps) and 37 s (100 k-points, 5 steps) on 16 vCPUs (Intel Xeon).", "Our DFT code, r²SCAN+rVV10 single point with band energies, 2 runs (12 atoms, 24 k-points): 9 s (bands at 31 k-points) and 19 s (bands at 69 k-points) on 16 vCPUs (Intel Xeon).", "Our DFT code, r²SCAN+rVV10 single point with band energies (12 atoms, 24 k-points, bands at 19 k-points): 22 s on 4 vCPUs (Intel Xeon).", "Our DFT code, r²SCAN+rVV10+SOC single point with band energies, 2 runs (12 atoms, 18 k-points): 13 s (bands at 12 k-points) and 17 s (with a search for the band edges over many further k-points) on 16 vCPUs (Intel Xeon).", "Together these used 34 vCPU-minutes."]}}